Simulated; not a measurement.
{"property": "how strain changes a hop's barrier", "host": "wurtzite AlN", "formula": "AlN", "defect": "Si on a site of Al paired with a vacancy of Al", "symbol": "Si_Al–v_Al", "method": "Plane-wave PAW DFT, in a supercell of 160 sites with one k-point away from Γ, Gaussian smearing of 0.01 eV and no symmetry, at 0 K and without vibrations, dispersion or spin–orbit coupling. The starts are the lowest form and the highest saddle of the lowest path for long-range travel that a search with elastic bands had found in r²SCAN, without strain and with an older build. That path keeps the vacancy within 4.4 Å of the guest. r²SCAN relaxed the atoms to 0.005 eV/Å without strain, and to 0.01 at each strain of the series. The saddle, to twice those forces, came from a minimum-mode search that tested its curvature and order once but not its ends, and was mostly followed by relaxations across that mode and our own Newton steps along it. HSE06 and PBEsol each moved the atoms again, without strain. Each method has its own lattice and elastic constants, and its cutoff's middle is 570 eV in r²SCAN, 510 eV in HSE06 and 510 eV in PBEsol. Each relaxed cell was searched for lower electronic states. A strained one starts from the unstrained structure and magnetic order, so another form may come lower under strain. Dipoles come from the stress less the perfect supercell's, averaged over the defect's own symmetry. Charged formation energies have Kumagai and Oba's correction, with r²SCAN's static permittivity and its slope in the strain. Their dipoles take the band edge's own slope, in place of the program's estimated offset. A barrier is a plain difference of energies.", "known_error": "This kind missed its check against measurements. The main methods missed five measured migration volumes, all small, by 93% of their mean size on average. Only one was in a host with a gap, germanium, where r²SCAN has the right sign but over twice the size. No saddle's anisotropy was checked. A migration volume can depend on the supercell's size, mostly in oxides and Ge. In r²SCAN a larger supercell changed 13 of 77 migration volumes by over 10% and 0.5 Å³, with a median of 19% among those. Ten of them were among the 32 in oxides, and two among the five in Ge.", "definitions": "Strain and stress are positive in tension. The conventional cell's a lies along x and its b in the plane of x and y, and tensors are listed as xx, yy, zz, yz, xz and xy. The elastic dipole is minus the formation energy's slope in the strain, with the atoms' chemical potentials fixed. The relaxation volume is that energy's slope in the pressure, where 1 Å³ is 6.24 meV/GPa. It's the crystal's change of volume at a fixed number of sites. An atom's listed neighbours are only its nearest, and may leave out bonds that are over about a tenth longer. So these volumes and the series leave out the new site that a vacancy's atom may take elsewhere, which its formation volume and enthalpy would include. A charged defect's values depend on where its electrons go, and have the Fermi level tied to the valence band's top unless they name the conduction band. Where a strain splits either edge, dipoles and slopes take its mean. The barrier is the saddle's energy over the lowest form's, which needn't lie beside it, and leaves out the defect's formation. The migration dipole is the saddle's less the mean over the lowest form's orientations, and a positive migration volume means that pressure raises the barrier. Under biaxial strain the crystal is a film on the named plane with a free face, and under uniaxial stress a bar along the named direction with free sides, both by linear elasticity. Slopes are for the printed orientation under each equivalent plane or direction. The series takes at each sign the one that lowers the energy most, as if the defect could turn, and does so for the form and the saddle separately, so it gives the easiest copy of this hop, which needn't be enough for long-range travel. The barrier's slopes hold only while a strain splits the lowest form's orientations by less than kT.", "notes": ["Another form lay within 0.15 eV of the lowest, and could fall below it under strain.", "This charge needn't be the stable one at a given Fermi level.", "Without strain, one such path runs only within one plane, or any equivalent one, and the search found none as low that spreads further."], "host_crystal": {"space_group": "P6_3mc", "a_b_c_Å": {"r²SCAN": [3.107, 3.107, 4.979], "HSE06": [3.105, 3.105, 4.968], "PBEsol": [3.113, 3.113, 4.982]}, "volume_per_atom_Å3": {"r²SCAN": 10.41, "HSE06": 10.37, "PBEsol": 10.45}, "bulk_modulus_GPa": {"r²SCAN": 210, "HSE06": 212, "PBEsol": 200}, "elastic_constants_in_r²SCAN_GPa": {"C11": 407, "C12": 137, "C13": 105, "C33": 383, "C44": 123, "C66": 135}, "band_gap_eV": {"r²SCAN": 4.91, "HSE06": 5.62, "PBEsol": 4.11}, "gap_under_pressure_meV_per_GPa": {"r²SCAN": 42.1, "HSE06": 43.7, "PBEsol": 41.2}}, "lowest_form": {"charge": -2, "net_spin_μB": 0, "structure_in_r²SCAN": {"point_group_within_0.1_Å": "m", "in_words": "One Si has 4 N at 1.68 to 1.81 Å, and lies on a site of Al, which in the perfect crystal has 4 neighbours at a mean 1.89 Å. A site of Al, which in the perfect crystal has 4 neighbours at a mean 1.89 Å, is empty, with 4 N at 2.08 to 2.30 Å from its middle. The host's other largest moves are N by 0.40 Å.", "nearest_atoms_Å": ["Si -0.78 0.45 -1.22", "N -0.96 0.56 0.45", "N 0.68 -0.39 -1.83", "N -2.24 -0.41 -1.86", "N -0.76 2.14 -1.86", "N 0.78 -2.44 0.60", "N 2.50 0.55 0.60", "N 0.78 -0.45 3.52"]}, "Bader_charges_and_volumes_in_r²SCAN": "Si +3.15 e and 3.4 Å³; the perfect host's Al +2.50 e and 3.7 Å³; the perfect host's N -2.50 e and 17.1 Å³", "elastic_dipole_eV": {"r²SCAN": [10.6, 10.6, -11.8, -0.6, 1.0, 0.0], "HSE06": [11.2, 11.2, -11.3, -0.6, 1.0, 0.0], "PBEsol": [10.3, 10.3, -12.3, -0.5, 0.9, 0.0]}, "relaxation_volume_Å3": {"r²SCAN": 1.7, "HSE06": 2.1, "PBEsol": 1.4}, "relaxation_volume_with_the_Fermi_level_at_the_conduction_band_Å3": {"r²SCAN": -11.8, "HSE06": -11.9, "PBEsol": -11.8}}, "saddle": {"charge": -2, "net_spin_μB": 0, "structure_in_r²SCAN": {"point_group_within_0.1_Å": "m", "in_words": "One Si lies between the sites, with 1 N at 1.66 Å. A site of Al, which in the perfect crystal has 4 neighbours at a mean 1.89 Å, is empty, with 4 N at 1.87 to 2.09 Å from its middle. A site of Al, which in the perfect crystal has 4 neighbours at a mean 1.89 Å, is empty, with 4 N at 1.87 to 2.07 Å from its middle.", "nearest_atoms_Å": ["Si -0.22 -0.12 0.22", "N 0.95 0.55 -0.74", "N -0.62 1.19 1.74", "N -0.75 -2.03 -0.62", "N -2.13 0.36 -0.62", "N 0.73 -1.15 1.75", "N 2.59 -2.28 -0.73", "N -0.67 3.39 -0.74"]}, "Bader_charges_and_volumes_in_r²SCAN": "Si +2.91 e and 4.5 Å³", "elastic_dipole_eV": {"r²SCAN": [8.7, 0.9, -16.2, -2.3, -4.0, 6.7], "HSE06": [8.4, 0.6, -16.3, -2.4, -4.2, 6.8], "PBEsol": [7.6, 0.2, -16.8, -2.1, -3.7, 6.3]}, "relaxation_volume_Å3": {"r²SCAN": -2.4, "HSE06": -2.5, "PBEsol": -3.2}, "relaxation_volume_with_the_Fermi_level_at_the_conduction_band_Å3": {"r²SCAN": -15.9, "HSE06": -16.5, "PBEsol": -16.4}}, "hop": {"largest_moves_between_its_ends": "Si by (-1.6, 2.7, 0.0) Å", "barrier_eV": {"r²SCAN": 3.36, "HSE06": 3.39, "PBEsol": 3.03}, "migration_dipole_eV": {"r²SCAN": [-2.0, -9.7, -4.4, -2.3, -4.0, 6.7], "HSE06": [-2.8, -10.6, -5.0, -2.4, -4.2, 6.8], "PBEsol": [-2.7, -10.0, -4.5, -2.1, -3.7, 6.3]}, "migration_volume_Å3": {"r²SCAN": -4.0, "HSE06": -4.6, "PBEsol": -4.5}, "slopes_of_the_barrier": {"meV_per_%_of_biaxial_strain": {"(0 0 1)": {"r²SCAN": 92, "HSE06": 106, "PBEsol": 100}}, "meV_per_%_of_strain_under_uniaxial_stress": {"[1 0 0], [1 1 0]": {"r²SCAN": -17, "HSE06": -13, "PBEsol": -12}, "[0 1 0]": {"r²SCAN": 133, "HSE06": 139, "PBEsol": 130}}}, "classical_rates_with_an_assumed_prefactor_of_1e13_per_s": {"at_400_°C": {"log10_of_hops_per_s": {"r²SCAN": -12.2, "HSE06": -12.4, "PBEsol": -9.7}, "factor_at_1_GPa_of_pressure": {"r²SCAN": 1.5, "HSE06": 1.6, "PBEsol": 1.6}, "range_of_the_methods_in_decades": 2.7}, "at_1000_°C": {"log10_of_hops_per_s": {"r²SCAN": -0.3, "HSE06": -0.4, "PBEsol": 1.0}, "factor_at_1_GPa_of_pressure": {"r²SCAN": 1.3, "HSE06": 1.3, "PBEsol": 1.3}, "range_of_the_methods_in_decades": 1.4}}}, "agreement_of_the_methods": "Each of the defect's volumes and slopes has 3 methods. Of the 8 that aren't close to zero, they agree on every sign, and their range is a median 12% of the largest size. With r²SCAN in a supercell of 320 sites with its own shape and k-point, the migration volume is -4.2 Å³ against -4.0, which differs by 2% of the host's volume per atom. Its dipole's components change by up to 0.5 eV and its principal values by 0.4, of at most 13.6. The barrier there is 3.30 eV against 3.36, a change of 2%.", "series_in_r²SCAN": {"hydrostatic_pressure": {"volume_change_%": [-1.5, 0.0, 1.5], "pressure_GPa": [3.24, 0.0, -3.05], "lowest_form": {"mean_distance_from_Si_to_its_4_nearest_N_Å": [1.766, 1.773, 1.78], "mean_distance_from_an_empty_site_of_Al_to_its_neighbours_Å": [2.127, 2.154, 2.182]}, "saddle": {"mean_distance_from_Si_to_its_1_nearest_N_Å": [1.651, 1.655, 1.658], "mean_distance_from_an_empty_site_of_Al_to_its_neighbours_Å": [1.92, 1.938, 1.957]}, "barrier_eV": [3.282, 3.364, 3.441]}, "biaxial_strain_on_(0 0 1)": {"strain_%": [-2.0, -1.0, 0.0, 1.0, 2.0], "stress_GPa": [-10.58, -5.08, 0.0, 4.68, 8.97], "volume_change_per_unit_strain": 1.45, "lowest_form": {"mean_distance_from_Si_to_its_4_nearest_N_Å": [1.756, 1.765, 1.773, 1.782, 1.791], "mean_distance_from_an_empty_site_of_Al_to_its_neighbours_Å": [2.088, 2.12, 2.154, 2.189, 2.219]}, "saddle": {"mean_distance_from_Si_to_its_1_nearest_N_Å": [1.647, 1.651, 1.655, 1.658, 1.661], "mean_distance_from_an_empty_site_of_Al_to_its_neighbours_Å": [1.901, 1.919, 1.938, 1.958, 1.981]}, "barrier_eV": [3.182, 3.272, 3.364, 3.455, 3.538]}, "uniaxial_stress_along_[1 0 0]_unless_another_is_named": {"strain_%": [-1.0, 0.0, 1.0], "stress_GPa": [-3.56, 0.0, 3.39], "volume_change_per_unit_strain": 0.52, "lowest_form": {"mean_distance_from_Si_to_its_4_nearest_N_Å": [1.771, 1.773, 1.776], "mean_distance_from_an_empty_site_of_Al_to_its_neighbours_Å": [2.142, 2.154, 2.168]}, "saddle": {"direction": ["[0 1 0]", null, "[1 0 0]"], "mean_distance_from_Si_to_its_1_nearest_N_Å": [1.656, 1.655, 1.657], "mean_distance_from_an_empty_site_of_Al_to_its_neighbours_Å": [1.931, 1.938, 1.946]}, "barrier_eV": [3.231, 3.364, 3.347]}}, "run_times": ["r²SCAN relaxation and search for lower states of the perfect supercell, in the DFT code (160 atoms): 79 s on 8 vCPUs (AMD EPYC).", "r²SCAN relaxation and search for lower states, in the DFT code (159 atoms): 79 s on 8 vCPUs (AMD EPYC).", "r²SCAN relaxations and searches for lower states under strain of the perfect supercell, in the DFT code, 4 runs (160 atoms): 119 to 241 s each on 8 vCPUs (AMD EPYC).", "r²SCAN relaxations and searches for lower states under strain, in the DFT code (159 atoms): 480 s on 8 vCPUs (AMD EPYC).", "r²SCAN saddle search and search for lower states, in the DFT code (159 atoms): 444 s on 8 vCPUs (AMD EPYC).", "r²SCAN saddle searches and searches for lower states under strain, in the DFT code (159 atoms): 485 s on 8 vCPUs (AMD EPYC).", "HSE06 relaxation and search for lower states of the perfect supercell, in the DFT code (160 atoms): 27 s on one H200.", "HSE06 relaxation and search for lower states, in the DFT code (159 atoms): 37 s on one H200.", "HSE06 saddle search and search for lower states, in the DFT code (159 atoms): 24 s on one H200.", "PBEsol relaxation and search for lower states of the perfect supercell, in the DFT code (160 atoms): 36 s on 8 vCPUs (AMD EPYC).", "PBEsol relaxation and search for lower states, in the DFT code (159 atoms): 43 s on 8 vCPUs (AMD EPYC).", "PBEsol saddle search and search for lower states, in the DFT code (159 atoms): 46 s on 8 vCPUs (AMD EPYC).", "r²SCAN relaxation and search for lower states of the perfect supercell, in the DFT code (320 atoms): 138 s on 16 vCPUs (AMD EPYC).", "r²SCAN relaxation and search for lower states, in the DFT code (319 atoms): 154 s on 16 vCPUs (AMD EPYC).", "r²SCAN saddle search and search for lower states, in the DFT code (319 atoms): 165 s on 16 vCPUs (AMD EPYC)."]}